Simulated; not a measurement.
{"formula": "Gd2GeI2", "space_group": "P-3m1", "property": "lattice thermal conductivity", "of": {"temperature_K": 600}, "method": {"name": "the phonons' Boltzmann equation with three-phonon, four-phonon and isotope scattering but none by spins, and wave-like tunnelling between branches, on forces from r²SCAN+rVV10", "program": "The DFT code, phono3py 4.13 and FourPhonon 1.3, with our own scripts for the force constants", "known_error": "In our test of r²SCAN+rVV10 near 300 K on 14 crystals of layers or chains, and none of molecules, it was typically a factor of 1.4 from the measured value, and mostly too high. None of those was a metal or a magnet, or held hydrogen."}, "notes": ["The crystal is taken as perfectly ordered, and any mixing of its elements on one kind of site, as in a solid solution, would usually lower the conductivity, and greatly if their masses differ widely.", "The conductivity is a mean over directions, for the perfect lattice as it is at 0 K, whether or not that survives to this temperature.", "Across weak bonds the value is the least sure: in three layered crystals, other random supercells moved it by 11 to 24%, and the ratio of the best direction to the worst by up to 37%.", "The strongest bonds set the cubic forces' share, which says little of a loosely held atom.", "The carriers' medians are weighted by the heat that each mode carries, and that of the free path needn't be the product of the other two. These medians follow whichever modes still carry the heat, so more scattering can raise them.", "The carriers' speed along a direction is only its part that way, and the figures that name no direction are of the mean.", "Branches are counted from the lowest at each wavevector.", "The phonons' mesh has 2,527 wavevectors, and a listed mode's share of the heat is that of all its equivalent wavevectors together. The modes nearest Γ also stand for the longer waves that the mesh misses, so their shares, and those of the lowest frequencies, depend on the mesh. The four-phonon rates are sampled at random, so the lifetime and share of a mode that is scattered mostly that way can be far off.", "Tunnelling between branches is in the conductivity, and is left out of the shares of the heat and of the medians.", "The heat capacity and the diffusivity too are the vibrations' alone.", "Wavevectors q are in the reciprocal axes of the conventional cell.", "The values leave out spin–orbit coupling.", "The remaining notes are on the crystal's structure and ground state.", "r²SCAN+rVV10 can choose the wrong magnetic order, or give one to a crystal that really has none."], "caution": "Some of these results are doubtful; see the notes after them.", "structure": {"cell": {"a": 4.253, "c": 10.645}, "sites": [["Gd", "2d", "1/3", "2/3", 0.1484], ["Ge", "1a", 0, 0, 0], ["I", "2d", "1/3", "2/3", 0.6627]], "relaxed_in": "r²SCAN+rVV10", "starting_structure": "a calculated one from the Open Quantum Materials Database"}, "values": {"conductivity_W_per_m_K": 2.4, "conductivity_by_axis_W_per_m_K": {"a": 3.4, "b": 3.4, "c": 0.43}, "isotopically_pure_conductivity_W_per_m_K": 2.4, "conductivity_in_100_nm_grains_W_per_m_K": 1.8, "conductivity_by_axis_within_one_100_nm_grain_W_per_m_K": {"a": 2.6, "b": 2.6, "c": 0.29}, "frequency_below_which_heat_is_carried_in_100_nm_grains_cm-1": {"50%": 50, "90%": 111}, "percent_of_heat_by_the_lowest_three_branches_in_100_nm_grains": 74, "lattice_thermal_diffusivity_mm2_per_s": 2.0, "isochoric_heat_capacity_MJ_per_m3_K": 1.23, "heat_carriers": {"median_free_path_nm": 19, "median_speed_km_per_s": 1.7, "median_lifetime_ps": 11, "percent_of_heat_capacity_that_carries_half_the_heat": 3.0}, "heat_carriers_along_the_best_direction": {"median_speed_km_per_s": 1.4, "median_lifetime_ps": 11, "percent_of_heat_capacity_that_carries_half_the_heat": 2.2}, "heat_carriers_along_the_worst_direction": {"median_speed_km_per_s": 0.99, "median_lifetime_ps": 37, "percent_of_heat_capacity_that_carries_half_the_heat": 0.13}, "frequency_below_which_heat_is_carried_cm-1": {"50%": 42, "90%": 98}, "percent_of_heat_by_frequency_cm-1": {"0 to 20": 23, "20 to 40": 22, "40 to 60": 29, "60 to 80": 14, "80 to 100": 3, "100 to 120": 4, "120 to 140": 2, "over 140": 4}, "percent_of_heat_by_branch": {"1": 23, "2": 26, "3": 30, "4": 3, "5": 3, "6": 3, "7 to 15": 12}, "modes_that_carry_the_most_heat": [{"branch": 3, "at": "q = (1/19, 0, 0)", "equivalent_wavevectors": 6, "frequency_cm-1": 16, "speed_km_per_s": 3.3, "lifetime_ps": 71, "percent_of_heat": 3.6}, {"branch": 3, "at": "q = (1/19, 0, 1/7)", "equivalent_wavevectors": 6, "frequency_cm-1": 17, "speed_km_per_s": 3.0, "lifetime_ps": 55, "percent_of_heat": 2.0}, {"branch": 2, "at": "q = (1/19, 0, 0)", "equivalent_wavevectors": 6, "frequency_cm-1": 10, "speed_km_per_s": 2.0, "lifetime_ps": 98, "percent_of_heat": 1.8}, {"branch": 3, "at": "q = (0, 1/19, 1/7)", "equivalent_wavevectors": 6, "frequency_cm-1": 17, "speed_km_per_s": 3.0, "lifetime_ps": 44, "percent_of_heat": 1.6}, {"branch": 3, "at": "q = (1/19, 1/19, 1/7)", "equivalent_wavevectors": 12, "frequency_cm-1": 27, "speed_km_per_s": 3.0, "lifetime_ps": 21, "percent_of_heat": 1.3}, {"branch": 2, "at": "q = (0, 1/19, 1/7)", "equivalent_wavevectors": 6, "frequency_cm-1": 11, "speed_km_per_s": 1.8, "lifetime_ps": 84, "percent_of_heat": 1.1}, {"branch": 1, "at": "q = (0, 1/19, 1/7)", "equivalent_wavevectors": 6, "frequency_cm-1": 10, "speed_km_per_s": 1.7, "lifetime_ps": 81, "percent_of_heat": 0.9}, {"branch": 3, "at": "q = (1/19, 1/19, 2/7)", "equivalent_wavevectors": 12, "frequency_cm-1": 28, "speed_km_per_s": 2.8, "lifetime_ps": 19, "percent_of_heat": 0.9}], "heat_capacity_weighted_anharmonic_linewidth_percent_of_frequency": 1.7, "cubic_forces_at_classical_thermal_displacements_percent_of_harmonic": 28, "four_phonon_percent_of_heat_carrying_phonons_scattering": 15, "tunnelling_percent_of_conductivity": 2}, "ground_state": {"method": "r²SCAN+rVV10", "program": "dft", "energy_above_hull_meV_per_atom": 0, "magnetic_order": "antiferromagnetic"}, "notes_on_the_results": {"notes": ["The force constants were fitted to the forces in 68 randomly displaced supercells, without the long-range forces of Born charges, which couldn't be calculated.", "The forces are those of the antiferromagnetic state that was calculated, at 0 K. Its spins then have less symmetry than the crystal, so the fit averages the force constants over their domains, and misses the harmonic forces by 1.1%. Heat that the spins carry is left out, and so is their scattering of phonons. That scattering would lower the lattice's part, above all where the spins are disordered. In our test at 300 K, MnF₂, MnO and MnTe, and NiO and Fe₂O₃ with a U, came out at 0.7 to 1.4 times their measured conductivities, but Cr₂O₃ at 3.4 times.", "The conductivity would be 23% higher without four-phonon scattering, and 4% lower in the relaxation-time approximation.", "Our own correction for the longest sound waves, which phono3py's mesh samples poorly, gives 6% of the conductivity.", "The grains' walls are taken to scatter every phonon. The conductivity in grains includes 0.06 W/(m K) of tunnelling, which was calculated again with the walls' scattering added to the modes' widths. The values by axis within one grain include tunnelling.", "By the fitted force constants, the lowest optical mode at Γ is 56 cm⁻¹, moving the atoms mostly perpendicular to c, with 82% of its kinetic energy on I and 18% on Gd; and the lowest mode of the waves that double the cell, at A, is 12 cm⁻¹, moving the atoms mostly perpendicular to c, with 51% of its kinetic energy on Gd, 37% on I and 12% on Ge. Under 40 cm⁻¹ the fit can be off by tens of cm⁻¹, and can hide a weak instability. A mode can be low because its atoms are heavy, so these shares needn't show which atom is held most loosely.", "A separate calculation of its harmonic spectrum, by frozen waves, found no imaginary mode at its own wavevectors.", "The remaining notes are on the crystal's structure and ground state.", "In r²SCAN+rVV10, a gap as narrow as this crystal's is often half the real one, or less."]}, "run_times": {"this_property": ["Drawing of randomly displaced supercells: 1 s on 4 vCPUs (AMD EPYC).", "r²SCAN+rVV10 single point, 72 runs (spin-polarised): from 69 s (30 atoms, 24 k-points) to 8.2 min (50 atoms, 18 k-points) on 16 vCPUs (Intel Xeon), summing to 3.2 h.", "PBEsol single point, 2 runs (10 atoms, spin-polarised): 11 s (30 k-points) and 36 s (128 k-points) on 4 vCPUs (Intel Xeon).", "PBEsol relaxation, 2 runs (10 atoms, spin-polarised): 13 s (120 k-points, 2 steps) and 15 s (60 k-points, 6 steps) on 16 vCPUs (Intel Xeon).", "PBEsol single point with band energies, 5 runs (10 atoms, 120 k-points, spin-polarised): from 10 s (bands at 15 k-points) to 33 s (bands at 128 k-points) on 16 vCPUs (Intel Xeon), summing to 1.7 min.", "PBEsol single point with band energies (10 atoms, 120 k-points, bands at 8 k-points, spin-polarised): 31 s on 4 vCPUs (Intel Xeon).", "phono3py and FourPhonon, phonon Boltzmann transport with three-phonon scattering and randomly sampled four-phonon processes, after a fit of force constants to given forces (5 atoms, 2,527 three-phonon q-points): 2.1 min on 16 vCPUs (AMD EPYC).", "Together these used 53 vCPU-hours."]}}